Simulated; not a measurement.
{"formula": "NiRhPdPt", "space_group": "I-4m2", "property": "magnetocrystalline anisotropy and orbital moments", "method": {"name": "r²SCAN with spin–orbit coupling, in the projected form, by second variation, summed by tetrahedra", "program": "dft", "known_error": "On 20 ferromagnetic metals in our tests, given their measured structures and orders, it had the measured easy direction for 16 and the anisotropy constant within a factor of two for 10, but another order can reverse its sign. r²SCAN has no unique form for spins that can tilt. On 60 random magnets with small cells, in the DFT code but with smearing, older PAW data and coarser k-meshes, the spin–orbit part in its multicollinear form, which we trust less, differed from the projected form's by a median of 21%, and had the other sign for 6. In the projected form, second variation came within 10% of self-consistent runs for 56 of the 58 of those that had both."}, "notes": ["The anisotropy field is 2K/M, the magnetic hardness is √(K/μ₀M²), and the bound on the energy product is for a coercivity as large as that field.", "With so heavy an element, second variation can be a third off a self-consistent result.", "The anisotropy is for 0 K, and includes the dipolar energy. We haven't tested the orbital moments against measurements.", "The remaining notes are on the crystal's structure and ground state.", "The magnetic orders were compared without spin–orbit coupling, which is strong on Rh, and can change which is lowest.", "r²SCAN can give a metal moments that are too large, or that the real one lacks, and can choose the wrong order."], "values": {"anisotropy_constant_MJ_per_m3": 2.04, "anisotropy_energy_meV_per_magnetic_atom": 0.35, "easy_axis": "c", "direction_is_clear_of_the_k_point_error": true, "anisotropy_field_T": 8.6, "magnetic_hardness_parameter": 2.67, "bound_on_the_energy_product_kJ_per_m3": 72, "spin_magnetisation_T": 0.6, "orbital_moments_μB": {"spins along c": {"Ni": 0.066, "Rh": 0.066, "Pd": 0.01, "Pt": 0.127}, "spins along a": {"Ni": 0.057, "Rh": 0.068, "Pd": 0.018, "Pt": 0.126}}}, "structure": {"cell": {"a": 3.807, "c": 7.65}, "sites": [["Ni", "2a", 0, 0, 0], ["Rh", "2b", 0, 0, 0.5], ["Pd", "2c", 0, 0.5, 0.25], ["Pt", "2d", 0, 0.5, 0.75]], "relaxed_in": "r²SCAN", "starting_structure": "a calculated one from the Alexandria database"}, "ground_state": {"method": "r²SCAN", "program": "dft", "energy_above_hull_meV_per_atom": 62, "magnetic_order": "ferromagnetic"}, "notes_on_the_results": {"notes": ["Spin–orbit coupling is added to the collinear state by second variation. In r²SCAN the spin moments within atomic spheres are Ni 1.03, Rh 1.06, Pd 0.41, Pt 0.51 μB. The magnetic atoms are taken to be those of Ni and Rh.", "The easy axis is c. Spins at right angles to it, along a, cost 0.353 meV per magnetic atom more, so K = 2.04 MJ/m³, to within about 0.14 from the k-points and how they are summed.", "In meV per magnetic atom, the energy along a less that along c is made of +0.330 from spin–orbit coupling in second variation with smearing, +0.026 from removing the smearing and −0.002 from the dipolar fields between the atoms (without a sample's shape). Half the change in each element's spin–orbit energy is Ni +0.012, Rh −0.376, Pd +0.143, Pt +0.582. That splits what two elements cause together equally between them, and would add up to the first part if second order were exact.", "Orbital moments are means over a site's atoms, projected on orthogonalised (Löwdin) atomic orbitals, in second variation, and positive where parallel to the atom's spin.", "The dipolar part is summed over the spin density of the run without spin–orbit coupling. It leaves out each atom's field on itself, taking an atom to be all the points that lie nearest to it.", "In its projected form, r²SCAN sees the spin density only along the direction that is being tested, so a tilt of the spins away from that direction has no exchange field.", "The finest k-mesh has 23,328 points. The directions' energies are summed on it by tetrahedra, which have no smearing but converge more slowly with the k-mesh. The density, the spin and orbital moments and the elements' shares have a Gaussian smearing of 0.1 eV. The PAW data and the cutoff, of 627 eV, are the defaults of the DFT code."]}, "run_times": {"this_property": ["r²SCAN single point (4 atoms, 864 k-points, spin-polarised): 26 s on 4 vCPUs (Intel Xeon).", "NumPy and SciPy, dipolar sum over the spin density: 2 s on 4 vCPUs (Intel Xeon).", "r²SCAN single point with force-theorem magnetic anisotropy, continued from the converged state, 2 runs (4 atoms, 864 k-points, spin-polarised): 2.4 min (6,912-point k-mesh for the non-self-consistent bands) and 5.4 min (23,328-point k-mesh for the non-self-consistent bands) on 4 vCPUs (Intel Xeon).", "Together these used 33 vCPU-minutes."]}}